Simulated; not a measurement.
{"formula": "Rb3KTl2Br6", "space_group": "C2/m", "property": "spin–orbit splittings at the band edges", "method": {"name": "r²SCAN with spin–orbit coupling", "program": "dft", "known_error": "In our tests on 11 semiconductors with no atom heavier than tellurium, r²SCAN's split-off energies were typically 5% under the measured ones (in Carrier and Wei, arXiv:cond-mat/0403409), while its gaps are usually too narrow, and its spin splittings have had only one test against measurement (Sakano et al., arXiv:1205.3005)."}, "notes": ["The bands, and so the gap, were made self-consistent with spin–orbit coupling, with no atom moved.", "The crystal has an inversion, which with time reversal keeps every level twofold, so no band's spins are split.", "Coordinates of k are in the reciprocal axes of the conventional cell.", "The remaining notes are on the crystal's structure and ground state.", "Without spin–orbit coupling, the gap in r²SCAN+rVV10 of a halide of Tl or Pb is typically about 10% too narrow.", "With spin–orbit coupling a gap in r²SCAN+rVV10 is usually too narrow, so it needn't be nearer the real one than the gap without."], "values": {"r²SCAN_gap_without_the_coupling_eV": 4.07, "r²SCAN_gap_with_the_coupling_eV": 3.82, "valence_top_at": "near k = (0.08, 0, −0.17)", "conduction_bottom_at": "zone-boundary point k = (0, 0, 0.5)", "valence_spin_splitting_meV": 0, "valence_spin_splitting_coefficient_α_eV_Å": 0, "conduction_spin_splitting_meV": 0, "conduction_spin_splitting_coefficient_α_eV_Å": 0}, "structure": {"cell": {"a": 8.237, "b": 14.258, "c": 8.203, "beta": 109.54}, "sites": [["Rb", "2a", 0, 0, 0], ["Rb", "4g", 0, 0.3311, 0], ["K", "2d", 0, 0.5, 0.5], ["Tl", "4h", 0, 0.1659, 0.5], ["Br", "4i", 0.2514, 0, 0.7424], ["Br", "8j", 0.2446, 0.3352, 0.7399]], "relaxed_in": "r²SCAN+rVV10", "starting_structure": "a calculated one from the Alexandria database"}, "ground_state": {"method": "r²SCAN+rVV10", "program": "dft", "energy_above_hull_meV_per_atom": 16, "magnetic_order": "none"}, "notes_on_the_results": {"notes": ["Without the coupling, neither edge is a threefold level that lies clear of the other bands, so no split-off energy is given."]}, "run_times": {"this_property": ["r²SCAN single point, 2 runs (12 atoms): 10 s (3×3×3 k-mesh) and 25 s (100 k-points) on 4 vCPUs (Intel Xeon).", "r²SCAN single point with band energies, 2 runs (12 atoms, 3×3×3 k-mesh): 9 s (bands at 75 k-points) and 11 s (bands at 33 k-points) on 16 vCPUs (Intel Xeon).", "r²SCAN+SOC single point with band energies (12 atoms, 3×3×3 k-mesh, with a search for the band edges over many further k-points): 12 s on 16 vCPUs (Intel Xeon).", "Together these used 11 vCPU-minutes."]}}